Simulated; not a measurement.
{"formula": "CoMn2S4", "space_group": "Fd-3m", "property": "relaxed structure and formation energy", "method": {"name": "r²SCAN", "program": "dft", "known_error": "On magnetic metals in our tests, it missed measured formation enthalpies by 0.08 eV per atom and volumes by 2% on average. Its competing phases and elements may have used any of our builds. Put on one zero, their energies agreed within 0.13 meV per atom in nine of ten, but about one magnetic run in fifty ended in another state."}, "notes": ["A learned potential took the relaxation's first steps, and DFT finished it. No distortion of lower symmetry was looked for, except any that an order of spins or orbitals brings, so the crystal may be unstable against one.", "The hull is built from a list of measured and predicted phases of these elements, in the same method. Most of those were relaxed by a learned potential and then loosely by DFT, which in a few left the potential's cell as it was.", "In our tests the cohesive energies of 22 transition metals missed by 0.4 eV per atom on average, and a compound carries its elements' errors in proportion.", "The states at the Fermi level are averaged over about 0.1 eV.", "Without a U, r²SCAN can turn an insulating sulfide or selenide with moments into a metal, as r²SCAN did GaV₄S₈ in our tests, though most such metals had no gap in HSE06 either.", "r²SCAN can give a metal moments that are too large, or that the real one lacks, and can choose the wrong order."], "values": {"formation_energy_eV_per_atom": -0.833, "energy_above_hull_meV_per_atom": 4, "cohesive_energy_eV_per_atom": 4.12, "band_gap_eV": 0.0, "states_at_fermi_level_per_eV_per_atom": 0.34, "unenhanced_sommerfeld_coefficient_mJ_per_K2_per_mol_of_atoms": 0.8, "density_g_per_cm3": 4.06, "volume_Å3_per_atom": 17.34, "magnetic_order": "ferrimagnetic", "kind_of_order_is_decided_in_this_method": true, "net_moment_μB_per_formula_unit": 5.0, "dimensions_of_bonding": 3, "is_polar": false, "nearest_neighbours_Å": {"Co–S": 2.22, "Mn–S": 2.43}, "neighbours": {"Co": "4 S at 2.22 Å [CoS₄ tetrahedron]", "Mn": "6 S at 2.43 Å [MnS₆ octahedron]", "S": "1 Co at 2.22 Å and 3 Mn at 2.43 Å"}, "shortest_distances_of_other_pairs_Å": {"Mn–Mn": 3.5}, "lowest_mixture_of_other_formulas": [{"formula": "MnS", "space_group": "F-43m", "share_of_atoms": 0.571, "formation_energy_eV_per_atom": -1.12, "structure_is_from": "the Materials Project"}, {"formula": "CoS2", "space_group": "Pa-3", "share_of_atoms": 0.429, "formation_energy_eV_per_atom": -0.46, "structure_is_from": "the Materials Project"}], "energy_above_that_mixture_meV_per_atom": 4}, "structure": {"origin_choice": 2, "cell": {"a": 9.902}, "sites": [["Co", "8a", 0.125, 0.125, 0.125], ["Mn", "16d", 0.5, 0.5, 0.5], ["S", "32e", 0.2545, 0.2545, 0.2545]], "relaxed_in": "r²SCAN", "before_relaxation": {"source": "a calculated one, made by putting other elements into a structure from the Materials Project or the Crystallography Open Database and relaxing it with the learned potential PET-OMat", "space_group": "Fd-3m", "origin_choice": 2, "cell": {"a": 9.565}, "sites": [["Co", "8a", 0.125, 0.125, 0.125], ["Mn", "16d", 0.5, 0.5, 0.5], ["S", "32e", 0.2542, 0.2542, 0.2542]]}}, "notes_on_the_results": {"notes": ["Through its 4 S, Co shares corners with 12 Mn. Through its 6 S, Mn shares edges with 6 Mn, and corners with 6 Co.", "The formation energy is relative to ferromagnetic fcc Co (lower in r²SCAN than its usual form), antiferromagnetic δ-Mn (lower in r²SCAN than its usual form) and orthorhombic S₈.", "The MnS in the mixture lies 45 meV per atom below its usual form, which is in space group Fm-3m (COD 9008675).", "Learned potentials relaxed some other structures of this formula and put them higher, and DFT didn't calculate them, so one may still be lower. The nearest is in space group Imma, and is estimated to lie about 15 meV per atom higher.", "The relaxed crystal is itself among the listed phases, one from Alexandria."]}, "run_times": {"relaxation_and_ground_state": ["The learned potential PET-OMat, first guess at the structure, which DFT may not use (14 atoms): 7 s on 4 vCPUs (AMD EPYC).", "r²SCAN single point (14 atoms, 4×4×4 k-mesh, spin-polarised): 1.9 min on 4 vCPUs (AMD EPYC).", "r²SCAN relaxation, 2 runs (14 atoms, 6×6×6 k-mesh, spin-polarised): 12 s (6 steps) and 34 s (7 steps) on 16 vCPUs (AMD EPYC).", "r²SCAN single point, 8 runs (spin-polarised): from 6 s (14 atoms, 6×6×6 k-mesh, light settings) to 29 s (28 atoms, 108 k-points, light settings) on 16 vCPUs (AMD EPYC), summing to 2.0 min.", "r²SCAN single point, 4 runs (14 atoms, spin-polarised): from 11 s to 19 s (both of those: 6×6×6 k-mesh, light settings) on 4 vCPUs (AMD EPYC), summing to 58 s.", "r²SCAN single point with band energies (14 atoms, 7×7×7 k-mesh, bands at 45 k-points, spin-polarised): 11 s on 16 vCPUs (AMD EPYC).", "r²SCAN single point with band energies (14 atoms, 7×7×7 k-mesh, bands at 2 k-points, spin-polarised): 17 s on 4 vCPUs (AMD EPYC).", "Together these used 61 vCPU-minutes."]}}